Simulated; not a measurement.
{"formula": "Ti3TaC4", "space_group": "Cmmm", "property": "orbital make-up of the electronic states", "method": {"name": "r²SCAN, with Löwdin's projections of the states", "program": "our DFT code", "known_error": "In our tests on 61 crystals, our DFT code and VASP agreed within 0.05 eV on a centre and 1 point on a share nine times in ten, but another choice of orbitals often changes a share by 10 to 60% of itself, and typically moves a centre by 0.1 eV, or by 0.3 for an early metal's d and 0.7 for a metal's p."}, "notes": ["Our DFT code projects the states on free atoms' orbitals, made orthogonal by Löwdin's method, and our own script averages over energy, so counts and shares are approximate.", "A shell's centre is the mean energy of the middle 80% of its filled states, over all its element's atoms, and its marks are the means around their 10% and 90% points. Its count includes its share of the bonds, so a formally empty shell has one too.", "Energies are from the Fermi level, and states are counted down to −17 eV. A shell may have gaps between its marks, so its centre is a mean and needn't be a level. Weight in a distant band can pull a mark far out, and the centre too.", "Densities of states are of both spins, and are converged to about 5%, except beside narrow peaks and in dips. Those at the Fermi level are averaged over about 0.1 eV, so beside a steep edge they take in its tail.", "The rest of the states lies in shells that aren't named, such as most elements' outer s, or in no orbital, as between the atoms. Most metals' empty p shells aren't projected on, so their neighbours' counts and shares take in part of that weight.", "These states are calculated without spin–orbit coupling, which would split Ta 5d."], "values": {"filled_shells": {"Ti 3d": {"electrons_per_atom": 2.7, "centre_eV": null, "lower_mark_eV": null, "upper_mark_eV": -1.5}, "Ta 5d": {"electrons_per_atom": 3.7, "centre_eV": null, "lower_mark_eV": null, "upper_mark_eV": -2.2}, "C 2p": {"electrons_per_atom": 3.4, "centre_eV": -3.76, "lower_mark_eV": -5.7, "upper_mark_eV": -1.8}}, "states_at_the_fermi_level_per_eV_per_atom": 0.21, "mean_states_per_eV_per_atom_in_ranges_from_the_fermi_level": {"−1.5 to 0 eV": 0.16, "−0.3 to 0 eV": 0.19, "0 to 0.3 eV": 0.27, "0 to 1.5 eV": 0.36}, "shares_at_the_fermi_level_percent": {"Ti 3d": 52, "C 2p": 31, "Ta 5d": 14, "the rest": 3}, "states_at_the_fermi_level_per_eV_per_atom_of_its_element": {"Ti 3d": 0.29, "Ta 5d": 0.24, "C 2p": 0.13}}, "structure": {"cell": {"a": 6.172, "b": 8.722, "c": 3.09}, "sites": [["Ti", "2a", 0, 0, 0], ["Ti", "4f", 0.25, 0.25, 0.5], ["Ta", "2b", 0.5, 0, 0], ["C", "4h", 0.2478, 0, 0.5], ["C", "4i", 0, 0.249, 0]], "relaxed_in": "r²SCAN", "starting_structure": "a calculated one from the Alexandria database"}, "ground_state": {"method": "r²SCAN", "program": "our DFT code", "energy_above_hull_meV_per_atom": 3, "magnetic_order": "none"}, "notes_on_the_results": {"notes": ["Part of Ti 3d lies far down, among the s bands, which pull its lower mark down to −8.7 eV, and can pull its centre too, which comes out at −3.62 eV, so neither is given as a value.", "Part of Ta 5d lies far down, among the s bands, which pull its lower mark down to −11.3 eV, and can pull its centre too, which comes out at −4.94 eV, so neither is given as a value.", "Within 1.5 eV of the Fermi level the density of states, per eV and atom and averaged over about 0.1 eV, is highest (0.52) at the upper end of that range. Within 1.5 eV of the Fermi level it is lowest (0.11) at −0.95 eV."]}, "run_times": {"this_property": ["Our DFT code, r²SCAN single point with density of states (8 atoms, 588 k-points, 3,549-point k-mesh for the density of states): 13 s on 16 vCPUs (AMD EPYC)."]}}